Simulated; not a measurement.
{"formula": "AgCd2GaSe2S2", "space_group": "Cm", "property": "phonon spectrum", "method": {"name": "harmonic phonons by finite displacements in r²SCAN+rVV10", "program": "The DFT code for the forces and phonopy 4.13 for the dynamical matrices, with our own scripts for the force constants, their interpolation and the sums", "known_error": "In our tests of r²SCAN on insulators without moments, the highest optical frequency at Γ, without any longitudinal shift, was typically 1.3% from the measured one (91 crystals) and the entropy at 298 K 1.2% (62), with nine in ten within about 6 and 4%, but one soft polar mode was 30% too low. Those tests had phonopy's usual interpolation, and not this one, which hasn't been tested against measurement. It's least sure for the softest sound waves, which it can make too stiff or too soft, and so for the displacements, above all in layers, chains or molecules."}, "notes": ["The force constants are from frozen waves at 6 distinct wavevectors, on a superlattice that is at least 8 Å across.", "The LO–TO splitting is from Born charges and ε∞ found by perturbation theory with r²SCAN.", "The optical frequencies at Γ are without the shift of the longitudinal modes.", "On a superlattice under 10 Å across the displacements may be off by 5% or more, since it has few of the long waves on which they rest.", "The sums over the modes are given whether or not the crystal survives to each temperature, and leave out anharmonicity and thermal expansion.", "An instability between the calculated wavevectors could be missed, as could a weak one to a uniform strain.", "The Debye temperature is that of a Debye spectrum with the same mean frequency, and can lie far from the usual one, which rests on the sound waves.", "Wavevectors q are in the reciprocal axes of the conventional cell.", "The remaining notes are on the crystal's structure and ground state.", "r²SCAN+rVV10 puts Cu's and Ag's filled d levels too high, so such a compound's gap is typically 0.6 to 1.1 eV too narrow, and can close."], "caution": "The crystal's structure or ground state is in some doubt; see the notes after the results.", "values": {"has_imaginary_modes": false, "highest_frequency_cm-1": 371, "optical_frequencies_at_gamma_cm-1": [24, 34, 35, 45, 49, 64, 110, 123, 142, 166, 176, 194, 194, 205, 212, 225, 232, 241, 273, 282, 353], "highest_longitudinal_frequency_at_gamma_cm-1": 369, "frequencies_at_zone_boundary_cm-1": {"q = (1, 0, 0)": [20, 21, 28, 28, 31, 51, 60, 64, 98, 101, 122, 126, 165, 174, 192, 195, 203, 210, 226, 237, 247, 275, 294, 364], "q = (1/2, 1/2, 1/2)": [26, 29, 35, 38, 42, 52, 67, 78, 114, 125, 139, 161, 179, 184, 202, 210, 214, 218, 232, 252, 253, 270, 276, 348], "q = (1, 0, 1/2)": [27, 31, 33, 34, 39, 54, 65, 69, 91, 105, 113, 134, 166, 176, 189, 200, 207, 219, 222, 233, 244, 274, 283, 371], "q = (0, 0, 1/2)": [28, 31, 31, 34, 42, 54, 66, 67, 89, 100, 114, 130, 166, 179, 191, 200, 207, 216, 222, 231, 244, 277, 293, 362], "q = (1/2, 1/2, 0)": [31, 40, 45, 51, 55, 57, 66, 77, 113, 125, 136, 153, 180, 182, 200, 212, 215, 219, 232, 256, 259, 272, 274, 349]}, "dispersion_cm-1": {"(ζ, 0, 0)": {"ζ = 0": [0, 0, 0, 24, 34, 35, 45, 49, 64, 112, 123, 145, 166, 177, 194, 198, 205, 213, 225, 241, 243, 275, 298, 359], "ζ = 1/4*": [8, 9, 24, 25, 34, 35, 48, 52, 64, 111, 124, 143, 166, 176, 194, 197, 205, 212, 225, 240, 244, 275, 298, 360], "ζ = 1/2*": [14, 16, 26, 30, 33, 43, 55, 64, 64, 110, 125, 137, 166, 175, 194, 195, 204, 211, 226, 239, 246, 275, 296, 361], "ζ = 3/4*": [18, 20, 27, 29, 32, 49, 59, 64, 84, 107, 125, 129, 165, 174, 193, 195, 203, 210, 226, 237, 247, 275, 295, 363], "ζ = 1": [20, 21, 28, 28, 31, 51, 60, 64, 98, 101, 122, 126, 165, 174, 192, 195, 203, 210, 226, 237, 247, 275, 294, 364]}, "(0, ζ, 0)": {"ζ = 0": [0, 0, 0, 24, 34, 35, 45, 49, 64, 110, 123, 142, 170, 176, 194, 204, 212, 213, 232, 241, 257, 273, 282, 353], "ζ = 1/4*": [28, 30, 36, 42, 46, 54, 61, 63, 105, 118, 127, 140, 176, 179, 196, 209, 214, 226, 228, 242, 259, 272, 276, 350], "ζ = 1/2*": [33, 38, 45, 50, 55, 58, 69, 76, 112, 125, 136, 152, 180, 182, 200, 212, 216, 219, 231, 256, 259, 272, 274, 349], "ζ = 3/4*": [27, 32, 44, 47, 49, 58, 65, 87, 106, 117, 123, 125, 174, 179, 191, 209, 213, 217, 231, 242, 253, 273, 281, 355], "ζ = 1": [20, 21, 28, 28, 31, 51, 60, 64, 98, 101, 122, 126, 165, 174, 192, 195, 203, 210, 226, 237, 247, 275, 294, 364]}, "(0, 0, ζ)": {"ζ = 0": [0, 0, 0, 24, 34, 35, 46, 49, 64, 111, 129, 144, 166, 178, 194, 195, 205, 216, 225, 233, 242, 274, 296, 358], "ζ = 1/8*": [10, 11, 24, 25, 35, 38, 47, 52, 65, 110, 128, 142, 166, 179, 195, 195, 205, 216, 225, 232, 242, 274, 295, 359], "ζ = 1/4*": [19, 20, 28, 35, 41, 46, 53, 61, 66, 109, 123, 137, 166, 179, 193, 198, 205, 216, 224, 232, 243, 275, 294, 360], "ζ = 3/8*": [26, 27, 30, 35, 43, 52, 63, 67, 77, 106, 117, 132, 166, 179, 192, 200, 206, 216, 223, 231, 243, 277, 293, 362], "ζ = 1/2": [28, 31, 31, 34, 42, 54, 66, 67, 89, 100, 114, 130, 166, 179, 191, 200, 207, 216, 222, 231, 244, 277, 293, 362]}}, "density_of_states": {"bin_width_cm-1": 20, "percent_of_modes": [1, 13, 12, 6, 3, 6, 8, 2, 6, 6, 12, 7, 6, 7, 2, 0, 0, 3, 1]}, "mean_frequency_cm-1": 153, "mean_frequency_by_element_cm-1": {"Ag": 69, "Cd": 102, "Ga": 161, "Se": 155, "S": 240}, "debye_temperature_of_the_mean_frequency_K": 293, "widest_gap_cm-1": 45, "branch_groups": [{"branches": 21, "range_cm-1": [0, 260], "kinetic_energy_percent": {"Se": 28, "Cd": 28, "S": 17, "Ag": 14, "Ga": 13}}, {"branches": 2, "range_cm-1": [270, 303], "kinetic_energy_percent": {"S": 87}}, {"branches": 1, "range_cm-1": [348, 371], "kinetic_energy_percent": {"S": 73, "Ga": 26}}], "zero_point_energy_meV_per_atom": 28.5, "vibrational_free_energy_meV_per_atom": {"50 K": 27, "100 K": 20, "200 K": -5, "298 K": -41, "600 K": -194, "1000 K": -457}, "vibrational_entropy_J_per_K_mol_atoms": {"50 K": 8.0, "100 K": 17.0, "200 K": 30.6, "298 K": 39.7, "600 K": 56.6, "1000 K": 69.2}, "isochoric_heat_capacity_J_per_K_mol_atoms": {"50 K": 9.7, "100 K": 16.6, "200 K": 22.0, "298 K": 23.5, "600 K": 24.6, "1000 K": 24.8}, "isochoric_specific_heat_at_298_K_J_per_g_K": 0.301, "mean_on_site_force_constant_N_per_m": {"Ag": 45, "Cd": 103, "Ga": 139, "Se": 134, "S": 120}, "rms_displacement_along_one_axis_at_298_K_Å": {"Ag": 0.195, "Cd": 0.161, "Ga": 0.12, "Se": 0.14, "S": 0.132}, "rms_displacement_along_one_axis_at_0_K_Å": {"Ag": 0.058, "Cd": 0.05, "Ga": 0.047, "Se": 0.047, "S": 0.055}, "rms_displacement_by_axis_at_298_K_Å": {"Ag": {"a": 0.202, "b": 0.209, "c": 0.188}, "Cd": {"a": 0.161, "b": 0.158, "c": 0.17}, "Ga": {"a": 0.11, "b": 0.124, "c": 0.123}, "Se": {"a": 0.138, "b": 0.142, "c": 0.149}, "S": {"a": 0.128, "b": 0.136, "c": 0.128}}}, "structure": {"cell": {"a": 14.988, "b": 4.046, "c": 7.223, "beta": 115.86}, "sites": [["Ag", "2a", 0, 0, 0], ["Cd", "2a", 0.2117, 0, 0.882], ["Cd", "2a", 0.7344, 0, 0.4397], ["Ga", "2a", 0.4801, 0, 0.4591], ["Se", "2a", 0.3009, 0, 0.2993], ["Se", "2a", 0.8032, 0, 0.8294], ["S", "2a", 0.024, 0, 0.6654], ["S", "2a", 0.5487, 0, 0.2384]], "relaxed_in": "r²SCAN+rVV10", "starting_structure": "a calculated one from the Alexandria database"}, "ground_state": {"method": "r²SCAN+rVV10", "program": "dft", "energy_above_hull_meV_per_atom": 84, "magnetic_order": "none"}, "notes_on_the_results": {"notes": ["For the interpolation, each force constant, apart from the dipoles' part, which is summed by Ewald's method, is shared among its pair's periodic images, with weights that fall as the seventh power of their distance, and the shares are then adjusted to meet Born and Huang's conditions of rotational invariance and zero stress. That leaves the modes at the superlattice's own wavevectors as they were calculated.", "The zone's boundary is listed only where a wave doubles the cell. The softest mode there has 42% of its kinetic energy on Cd, 27% on Se and 18% on Ag, and moves the atoms mostly along c. Cd moves furthest.", "The dispersion's lines are in the reciprocal axes of the conventional cell, and run from Γ up to the wave that doubles the primitive cell. A point with * is interpolated, which is least sure for the lowest branches, and can make a real mode imaginary, or an imaginary one real. At ζ = 0 the longitudinal modes have their shift for that direction. On a superlattice under 10 Å across, a low mode with * can be off by half or more, as one was in our test of HfVGe.", "The remaining notes are on the crystal's structure and ground state.", "Learned potentials relaxed some other structures of this formula and put them higher, and DFT didn't calculate them, so one may still be lower."]}, "run_times": {"this_property": ["r²SCAN+rVV10 single point, 131 runs: from 19 s (8 atoms, 360 k-points) to 60 s (16 atoms, 180 k-points) on 16 vCPUs (AMD EPYC), summing to 85 min.", "r²SCAN DFPT permittivity and Born charges with their ground state (8 atoms, 200 k-points, further k-points of its own for the field's response): 3.3 min on 16 vCPUs (Intel Xeon).", "phonopy, phonon spectrum and thermal properties from given force constants (8 atoms): 3 s on 4 vCPUs (AMD EPYC).", "phonopy, phonon spectrum and thermal properties from given force constants (8 atoms): 15 s on 1 vCPU (Intel Xeon).", "phonopy, phonon density of states from given force constants (8 atoms): 6 s on 1 vCPU (Intel Xeon).", "phonopy, phonon dispersion from given force constants (8 atoms): 1 s on 1 vCPU (Intel Xeon).", "Together these used 23 vCPU-hours."]}}